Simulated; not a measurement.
{"formula": "CrV2Te3Se", "space_group": "Cm", "property": "electric field gradients and quadrupole couplings", "method": {"name": "r²SCAN", "program": "dft", "known_error": "In our tests on 74 crystals, none a known magnet or with a U, 83 quadrupole couplings lay typically 10% from the measured ones, but small ones can be far off, and in four salts with nearly degenerate d orbitals Fe's Mössbauer splittings were mostly 1.6 to 3 times too large."}, "notes": ["The gradients are for atoms at rest. Vzz is the tensor's principal value of largest size. A coupling is the size of eQVzz/h, for the isotope's tabulated quadrupole moment Q (Stone, IAEA, INDC(NDS)-0833, 2021). A site's number counts its element's sites in the structure's order.", "Spin–orbit coupling is left out, which can move the gradients at and beside Te. In our tests it moved some heavy elements' by next to nothing, and Bi's in Bi₂Se₃ by over half.", "The gradients are those of the magnetic state, whose order, uneven filling of the orbitals or slight distortion can give a site a gradient or an asymmetry that the structure's symmetry forbids. Where it makes a site's atoms differ, the largest is given. An NQR line leaves out the hyperfine field of that order, which would split it.", "The remaining notes are on the crystal's structure and ground state.", "Without a U, r²SCAN can turn an insulating sulfide or selenide with moments into a metal, as r²SCAN did GaV₄S₈ in our tests, though most such metals had no gap in HSE06 either.", "r²SCAN can give a metal moments that are too large, or that the real one lacks, and can choose the wrong order."], "caution": "Some of these results are doubtful; see the notes after them.", "structure": {"cell": {"a": 13.878, "b": 3.883, "c": 6.907, "beta": 117.93}, "sites": [["Cr", "2a", 0, 0, 0], ["V", "2a", 0.2766, 0, 0.2682], ["V", "2a", 0.5154, 0, 0.5316], ["Te", "2a", 0.1387, 0, 0.8185], ["Te", "2a", 0.3776, 0, 0.7229], ["Te", "2a", 0.6335, 0, 0.2969], ["Se", "2a", 0.8981, 0, 0.2459]], "relaxed_in": "r²SCAN", "starting_structure": "a calculated one, made by putting other elements into a structure from the Materials Project or the Crystallography Open Database and relaxing it with the learned potential PET-OMat"}, "values": {"sites": {"Cr": {"Vzz_1e21_V_per_m2": -0.32, "asymmetry": 0.97, "isotope": "53Cr", "quadrupole_coupling_size_MHz": 1.16, "highest_NQR_line_MHz": 0.664}, "V1": {"Vzz_1e21_V_per_m2": 1.46, "asymmetry": 0.33, "Vzz_axis": "at 54° to its shortest bond (to Se)", "isotope": "51V", "quadrupole_coupling_size_MHz": 1.84, "highest_NQR_line_MHz": 0.389}, "V2": {"Vzz_1e21_V_per_m2": -3.41, "asymmetry": 0.35, "Vzz_axis": "along c", "isotope": "51V", "quadrupole_coupling_size_MHz": 4.29, "highest_NQR_line_MHz": 0.908}, "Te1": {"Vzz_1e21_V_per_m2": 13.0, "asymmetry": 0.36}, "Te2": {"Vzz_1e21_V_per_m2": -6.9, "asymmetry": 0.81}, "Te3": {"Vzz_1e21_V_per_m2": -5.81, "asymmetry": 0.78}, "Se": {"Vzz_1e21_V_per_m2": -4.15, "asymmetry": 0.22}}}, "ground_state": {"method": "r²SCAN", "program": "dft", "energy_above_hull_meV_per_atom": 38, "magnetic_order": "ferromagnetic"}, "notes_on_the_results": {"notes": ["By Löwdin's projections, V1's d orbitals hold 3.80 electrons, and dxy + dx²−y² − (dxz + dyz)/2 − dz² is +0.12, with z along the axis of Vzz; V2's d orbitals hold 3.79 electrons, and dxy + dx²−y² − (dxz + dyz)/2 − dz² is −0.25, with z along the axis of Vzz. These counts move charge from anions to cations, so they compare only between sites with like neighbours, and to about 0.03 electron. A positive imbalance makes Vzz more positive, but uneven p orbitals, which aren't counted, often outweigh it.", "At Cr, Te1, Te2, Te3 and Se, a coarser mesh of k-points may change the gradient by up to a quarter, or by 0.04 × 10²¹ V/m² where it is small.", "Where the asymmetry is near 1, Vzz's sign and axis say little."]}, "run_times": {"this_property": ["r²SCAN single point with electric field gradients, 2 runs (7 atoms, spin-polarised): 97 s (1,152 k-points) and 3.4 min (2,916 k-points) on 16 vCPUs (AMD EPYC).", "r²SCAN single point (7 atoms, 640 k-points, spin-polarised): 77 s on 16 vCPUs (AMD EPYC).", "Together these used 1.7 vCPU-hours."]}}